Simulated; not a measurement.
{"material": "Y₅Si₃ on 6H-SiC(0001)", "family": "contacts to silicon carbide", "design": {"semiconductor": "6H-SiC", "face": "(0001)", "contact": "Y5Si3"}, "name": "Y₅Si₃ on 6H-SiC(0001)", "semiconductor": "6H-SiC", "semiconductor_face": "(0001)", "contact": "Y5Si3", "contact_structure": "Mn₅Si₃ type", "contact_space_group": "P6_3/mcm", "spin": "none, so any magnetic order is left out", "terminating_element": null, "segregated_element": null, "method": "Periodic cells of alternating semiconductor and contact, each with two interfaces and its own orientation of the contact, which takes the strain. The learned potential PET-MAD chose each cell's endings and arrangement. Our DFT code then relaxed all but the semiconductor's middle in r²SCAN (PAW, 480 eV). A barrier joins r²SCAN's Fermi level to the bulk's HSE06 band edges through the electrostatic potential in that middle, with spin–orbit coupling in the valence edge. It is the named face's, and the interface energy is the mean of that face's and the opposite one's. The interface energy is against the bulk semiconductor and the strained contact, whose strain energy is the learned potential's, at the chemical potentials given, which are in the middle of any range that is left free, and against the pure element for any added atoms. That with no reservoir has each cell at the potentials that favour it least, of those that the two crystals allow. A relaxation has settled once its forces are under 0.12 eV/Å and the next step promises under 0.03 eV, or once they are under 0.35 eV/Å and two steps have gained under 0.03 eV.", "check_against_measurements": {"summary": "This method failed its comparison with measurements on such contacts. Against 8 published barriers of cleanly laid or reacted contacts on bare 6H-SiC, it was 0.39 eV off (root mean square), and 0.18 eV too high on average. Seven more, on oxygen-covered 3C-SiC, were 0.71 eV too low. Over all 15, the difference between two contacts was 0.51 eV off, which is worse than the 0.41 eV of predicting none, and had the right sign in only 12 of 23 pairs that differ by 0.2 eV or more. Most compounds, and interface energies, are unchecked. The calculated gaps are 0.11 to 0.14 eV under the measured ones in Hara's thesis (Kyoto University). So these values are this method's, and aren't known to be a real contact's.", "properties": {}}, "notes": ["with one cell, the barrier is that of the arrangement found, and another search could give a different one", "on this polar face the barrier is rough, as the potential's slope in the semiconductor's middle is followed in a straight line to the face", "every interface is clean and at 0 K; the search lets the outer 3 to 4 Å of each crystal mix, which for a reactive metal can take up most or all of the contact, as that may be only 11 Å thick", "the search is short and can miss the lowest arrangement, and the barriers have no image lowering or band bending", "the k-mesh is shifted to leave out the zone's centre, so states at a band's very edge aren't sampled; a negative barrier means that the Fermi level lies in the band, and its size is rough", "VASP supplied the band edges' small steps from the k-mesh to the true extrema, and the spin–orbit shift", "the search could add or remove outer atoms, so the element that meets the contact needn't be the one that usually ends this face"], "electron_barrier_eV": 0.85, "hole_barrier_eV": 2.06, "hse06_band_gap_eV": 2.91, "interface_energy_J_per_m2": 1.51, "interface_energy_with_no_reservoir_J_per_m2": 1.55, "values_are": "means over the cells", "cells_without_a_result": 0, "barrier_standard_error_eV": 0.27, "barrier_standard_error_is": "from the 0.27 eV by which such a contact's cells usually scatter", "chemical_potentials_against_the_elements_eV": {"Si": -0.36, "C": -0.36, "Y": -1.08}, "cells": [{"contact_face": "(0001)", "contact_strains_percent": [-3.7, -3.7], "area_angstrom2": 57.4, "formula": "C63Si79Y25", "electron_barrier_eV": 0.85, "hole_barrier_eV": 2.06, "interface_energy_J_per_m2": 1.51, "rough_electron_barrier_at_the_opposite_face_eV": 2.33, "k_mesh": [4, 4, 1], "largest_force_eV_per_angstrom": 0.079, "relaxation_settled": true, "thickest_mixed_layer_angstrom": 0.1, "contact_atoms": 40, "contact_atoms_over_3.6_angstrom_from_the_semiconductors": 28, "structure_from_the_learned_potential": {"lattice_angstrom": [[-1.538, 7.993, 0.0], [-6.153, -5.329, 0.0], [3.015, 0.479, 39.878]], "species": ["Y", "Si", "Si", "Y", "Si", "Y", "Y", "Si", "Y", "C", "C", "C", "C", "C", "C", "C", "Si", "Si", "Si", "Si", "Si", "Si", "Si", "C", "C", "C", "C", "C", "C", "C", "Si", "Si", "Si", "Si", "Si", "Si", "Si", "C", "C", "C", "C", "C", "C", "C", "Si", "Si", "Si", "Si", "Si", "Si", "Si", "C", "C", "C", "C", "C", "C", "C", "Si", "Si", "Si", "Si", "Si", "Si", "Si", "C", "C", "C", "C", "C", "C", "C", "Si", "Si", "Si", "Si", "Si", "Si", "Si", "C", "C", "C", "C", "C", "C", "C", "Si", "Si", "Si", "Si", "Si", "Si", "Si", "C", "C", "C", "C", "C", "C", "C", "Si", "Si", "Si", "Si", "Si", "Si", "Si", "C", "C", "C", "C", "C", "C", "C", "Si", "Si", "Si", "Si", "Si", "Si", "Si", "C", "C", "C", "C", "C", "C", "C", "Si", "Si", "Si", "Si", "Si", "Si", "Si", "Si", "Si", "Si", "Y", "Y", "Y", "Y", "Y", "Y", "Si", "Y", "Si", "Y", "Si", "Y", "Y", "Y", "Si", "Si", "Y", "Si", "Y", "Y", "Y", "Y", "Si", "Y", "Si", "Y", "Si", "Y", "Y"], "cartesian_positions_angstrom": [[-1.509, 2.49, -14.682], [-3.546, 4.42, -14.402], [-5.424, -0.865, -14.405], [-2.611, -0.72, -14.272], [-6.006, -5.149, -13.674], [-4.56, 2.332, -12.294], [-1.592, 4.82, -12.282], [-1.529, 1.295, -12.242], [-4.8, -2.628, -12.134], [-3.128, -1.781, -10.47], [-6.119, 3.549, -10.454], [-1.531, 0.877, -10.398], [-3.052, 3.549, -10.409], [-4.62, 0.94, -10.38], [-6.171, -1.755, -10.38], [-1.545, 6.152, -10.339], [-1.565, -0.947, -9.886], [-4.584, 4.454, -9.806], [-4.614, -0.822, -9.806], [-6.194, 1.767, -9.8], [-6.145, -3.569, -9.768], [-3.071, 1.786, -9.756], [-1.536, 4.402, -9.642], [-1.552, -0.888, -7.915], [-4.614, 4.445, -7.881], [-4.617, -0.882, -7.878], [-6.148, -3.558, -7.872], [-6.157, 1.782, -7.873], [-3.07, 1.779, -7.856], [-1.541, 4.428, -7.789], [-1.55, 7.979, -7.26], [-4.61, -2.659, -7.258], [-3.075, -0.006, -7.254], [-4.619, 2.67, -7.253], [-3.09, 5.344, -7.242], [-6.142, 0.01, -7.234], [-1.534, 2.648, -7.215], [-4.618, -2.665, -5.35], [-6.151, 0.003, -5.337], [-3.078, -0.002, -5.346], [-4.614, 2.668, -5.346], [-0.005, -0.004, -5.35], [-1.537, 2.658, -5.327], [-3.081, 5.333, -5.342], [-6.151, -3.558, -4.723], [-1.539, 4.443, -4.725], [-4.615, -0.889, -4.725], [-6.153, 1.779, -4.726], [-1.541, -0.887, -4.723], [-3.08, 1.773, -4.723], [-4.617, 4.443, -4.726], [-6.153, -3.553, -2.831], [-1.538, 4.441, -2.831], [-4.615, -0.888, -2.831], [-6.153, 1.776, -2.831], [-1.538, -0.888, -2.831], [-3.077, 1.776, -2.831], [-4.615, 4.441, -2.831], [-1.538, 0.888, -2.204], [-3.077, 3.553, -2.204], [-6.153, -1.776, -2.204], [-1.538, 6.217, -2.204], [-3.077, -1.776, -2.204], [-4.615, 0.888, -2.204], [-6.153, 3.553, -2.204], [-1.538, 0.888, -0.317], [-3.077, 3.553, -0.317], [-6.153, -1.776, -0.317], [-1.538, 6.217, -0.317], [-3.077, -1.776, -0.317], [-4.615, 0.888, -0.317], [-6.153, 3.553, -0.317], [-4.615, -2.664, 0.314], [-6.153, 0.0, 0.314], [-3.077, 0.0, 0.314], [-4.615, 2.664, 0.314], [0.0, 0.0, 0.314], [-1.538, 2.664, 0.314], [-3.077, 5.329, 0.314], [-4.615, -2.664, 2.206], [-6.153, 0.0, 2.206], [-3.077, 0.0, 2.206], [-4.615, 2.664, 2.206], [0.0, 0.0, 2.206], [-1.538, 2.664, 2.206], [-3.077, 5.329, 2.206], [-1.538, 0.888, 2.831], [-3.077, 3.553, 2.831], [-6.153, -1.776, 2.831], [-1.538, 6.217, 2.831], [-3.077, -1.776, 2.831], [-4.615, 0.888, 2.831], [-6.153, 3.553, 2.831], [-1.532, 0.888, 4.729], [-3.083, 3.556, 4.721], [-6.158, -1.781, 4.728], [-1.537, 6.211, 4.721], [-3.071, -1.772, 4.721], [-4.615, 0.889, 4.722], [-6.156, 3.56, 4.729], [-6.153, -3.552, 5.369], [-1.546, 4.434, 5.349], [-4.615, -0.894, 5.333], [-6.158, 1.78, 5.333], [-1.528, -0.891, 5.349], [-3.071, 1.781, 5.333], [-4.618, 4.452, 5.35], [-6.162, 1.781, 7.217], [-3.07, 1.784, 7.216], [-4.613, -0.897, 7.216], [-1.553, 4.43, 7.252], [-4.618, 4.458, 7.253], [-1.521, -0.893, 7.252], [-6.154, -3.551, 7.298], [-4.617, 2.666, 7.814], [-6.153, -0.002, 7.808], [-3.075, 0.004, 7.808], [-3.077, 5.33, 7.897], [-7.682, 2.657, 7.903], [-4.61, -2.651, 7.904], [-1.552, 2.662, 7.904], [-4.626, 2.653, 9.675], [-6.141, -0.003, 9.664], [-3.082, 0.018, 9.666], [-3.079, 5.329, 9.833], [-7.69, 2.648, 9.858], [-4.6, -2.652, 9.858], [-1.56, 2.671, 9.863], [-6.101, 1.724, 10.362], [-4.601, -0.814, 10.354], [-3.148, 1.751, 10.37], [-4.602, 4.37, 10.427], [-1.488, 4.489, 10.414], [-1.605, -0.865, 10.412], [-6.153, -3.549, 10.475], [-6.826, -0.359, 12.67], [-4.584, 3.457, 12.714], [-2.416, -0.364, 12.655], [-1.811, 2.466, 12.776], [-4.652, -2.298, 12.748], [-7.356, 2.545, 12.752], [-4.616, 0.872, 13.957], [-3.056, 5.39, 14.177], [-5.825, 3.828, 15.737], [-3.068, 2.828, 15.674], [-6.525, -1.603, 15.845], [-7.041, 1.278, 15.831], [-1.476, 0.49, 15.863], [-3.712, -1.392, 15.848], [-4.567, 0.994, 17.414], [-3.079, 5.226, 17.451], [-4.63, -2.267, 18.973], [-6.737, -0.356, 19.024], [-2.421, -0.347, 18.961], [-7.274, 2.529, 18.994], [-4.573, 3.381, 19.244], [-1.814, 2.414, 19.229], [-4.609, 0.738, 20.763], [-2.977, 5.514, 20.773], [-5.82, 3.801, 22.092], [-3.053, 2.851, 22.099], [-6.5, -1.589, 22.385], [-7.028, 1.265, 22.559], [-1.457, 0.502, 22.569], [-3.643, -1.439, 22.497], [-4.43, 1.179, 24.19], [-3.034, 4.967, 24.184]]}, "structure_relaxed_in_r2scan": {"lattice_angstrom": [[-1.538, 7.993, 0.0], [-6.153, -5.329, 0.0], [2.996, 0.501, 39.926]], "species": ["Y", "Si", "Si", "Y", "Si", "Y", "Y", "Si", "Y", "C", "C", "C", "C", "C", "C", "C", "Si", "Si", "Si", "Si", "Si", "Si", "Si", "C", "C", "C", "C", "C", "C", "C", "Si", "Si", "Si", "Si", "Si", "Si", "Si", "C", "C", "C", "C", "C", "C", "C", "Si", "Si", "Si", "Si", "Si", "Si", "Si", "C", "C", "C", "C", "C", "C", "C", "Si", "Si", "Si", "Si", "Si", "Si", "Si", "C", "C", "C", "C", "C", "C", "C", "Si", "Si", "Si", "Si", "Si", "Si", "Si", "C", "C", "C", "C", "C", "C", "C", "Si", "Si", "Si", "Si", "Si", "Si", "Si", "C", "C", "C", "C", "C", "C", "C", "Si", "Si", "Si", "Si", "Si", "Si", "Si", "C", "C", "C", "C", "C", "C", "C", "Si", "Si", "Si", "Si", "Si", "Si", "Si", "C", "C", "C", "C", "C", "C", "C", "Si", "Si", "Si", "Si", "Si", "Si", "Si", "Si", "Si", "Si", "Y", "Y", "Y", "Y", "Y", "Y", "Si", "Y", "Si", "Y", "Si", "Y", "Y", "Y", "Si", "Si", "Y", "Si", "Y", "Y", "Y", "Y", "Si", "Y", "Si", "Y", "Si", "Y", "Y"], "cartesian_positions_angstrom": [[-1.547, 2.406, -14.667], [-3.518, 4.39, -14.408], [-5.455, -0.953, -14.461], [-2.631, -0.815, -13.998], [-6.015, -5.179, -13.655], [-4.56, 2.408, -12.204], [-1.559, 4.788, -12.262], [-1.539, 1.3, -12.218], [-4.836, -2.67, -12.085], [-3.116, -1.771, -10.497], [-6.129, 3.551, -10.442], [-1.527, 0.887, -10.382], [-3.054, 3.554, -10.424], [-4.612, 0.934, -10.384], [-6.178, -1.746, -10.382], [-1.542, 6.16, -10.335], [-1.557, -0.939, -9.869], [-4.579, 4.465, -9.802], [-4.612, -0.821, -9.81], [-6.193, 1.759, -9.785], [-6.154, -3.56, -9.744], [-3.071, 1.787, -9.745], [-1.546, 4.413, -9.635], [-1.55, -0.885, -7.91], [-4.611, 4.45, -7.884], [-4.612, -0.881, -7.885], [-6.147, -3.554, -7.862], [-6.154, 1.786, -7.87], [-3.068, 1.782, -7.854], [-1.541, 4.43, -7.793], [-1.547, 7.982, -7.257], [-4.607, -2.654, -7.256], [-3.073, -0.004, -7.255], [-4.617, 2.673, -7.251], [-3.087, 5.347, -7.239], [-6.14, 0.01, -7.238], [-1.535, 2.653, -7.212], [-4.614, -2.662, -5.35], [-6.148, 0.004, -5.339], [-3.076, 0.001, -5.347], [-4.614, 2.67, -5.346], [-0.003, -0.001, -5.349], [-1.535, 2.66, -5.326], [-3.08, 5.336, -5.34], [-6.149, -3.555, -4.724], [-1.537, 4.444, -4.725], [-4.612, -0.887, -4.726], [-6.153, 1.78, -4.727], [-1.54, -0.884, -4.724], [-3.079, 1.775, -4.724], [-4.616, 4.444, -4.726], [-6.153, -3.553, -2.831], [-1.538, 4.441, -2.831], [-4.615, -0.888, -2.831], [-6.153, 1.776, -2.831], [-1.538, -0.888, -2.831], [-3.077, 1.776, -2.831], [-4.615, 4.441, -2.831], [-1.538, 0.888, -2.204], [-3.077, 3.553, -2.204], [-6.153, -1.776, -2.204], [-1.538, 6.217, -2.204], [-3.077, -1.776, -2.204], [-4.615, 0.888, -2.204], [-6.153, 3.553, -2.204], [-1.538, 0.888, -0.317], [-3.077, 3.553, -0.317], [-6.153, -1.776, -0.317], [-1.538, 6.217, -0.317], [-3.077, -1.776, -0.317], [-4.615, 0.888, -0.317], [-6.153, 3.553, -0.317], [-4.615, -2.664, 0.314], [-6.153, 0.0, 0.314], [-3.077, 0.0, 0.314], [-4.615, 2.664, 0.314], [0.0, 0.0, 0.314], [-1.538, 2.664, 0.314], [-3.077, 5.329, 0.314], [-4.615, -2.664, 2.206], [-6.153, 0.0, 2.206], [-3.077, 0.0, 2.206], [-4.615, 2.664, 2.206], [0.0, 0.0, 2.206], [-1.538, 2.664, 2.206], [-3.077, 5.329, 2.206], [-1.538, 0.888, 2.831], [-3.077, 3.553, 2.831], [-6.153, -1.776, 2.831], [-1.538, 6.217, 2.831], [-3.077, -1.776, 2.831], [-4.615, 0.888, 2.831], [-6.153, 3.553, 2.831], [-1.532, 0.887, 4.73], [-3.081, 3.556, 4.721], [-6.159, -1.78, 4.728], [-1.538, 6.212, 4.722], [-3.072, -1.774, 4.722], [-4.614, 0.888, 4.722], [-6.155, 3.559, 4.73], [-6.153, -3.551, 5.365], [-1.546, 4.435, 5.349], [-4.616, -0.894, 5.332], [-6.157, 1.78, 5.333], [-1.53, -0.892, 5.347], [-3.071, 1.781, 5.332], [-4.616, 4.45, 5.349], [-6.16, 1.78, 7.215], [-3.07, 1.785, 7.214], [-4.615, -0.898, 7.214], [-1.548, 4.433, 7.253], [-4.617, 4.452, 7.253], [-1.527, -0.894, 7.249], [-6.153, -3.55, 7.29], [-4.618, 2.66, 7.824], [-6.149, 0.001, 7.82], [-3.081, 0.007, 7.808], [-3.077, 5.326, 7.897], [-7.684, 2.658, 7.892], [-4.609, -2.654, 7.903], [-1.549, 2.663, 7.9], [-4.627, 2.646, 9.687], [-6.138, -0.001, 9.678], [-3.086, 0.021, 9.661], [-3.075, 5.322, 9.834], [-7.69, 2.645, 9.833], [-4.594, -2.654, 9.856], [-1.557, 2.672, 9.86], [-6.099, 1.726, 10.387], [-4.602, -0.8, 10.367], [-3.15, 1.744, 10.379], [-4.595, 4.356, 10.431], [-1.478, 4.494, 10.426], [-1.607, -0.866, 10.383], [-6.154, -3.559, 10.462], [-6.925, -0.362, 12.731], [-4.563, 3.492, 12.757], [-2.386, -0.434, 12.601], [-1.826, 2.459, 12.787], [-4.658, -2.297, 12.697], [-7.34, 2.541, 12.772], [-4.59, 0.83, 13.876], [-3.112, 5.453, 14.261], [-5.803, 3.814, 15.698], [-3.065, 2.804, 15.67], [-6.532, -1.59, 15.821], [-7.047, 1.275, 15.859], [-1.483, 0.493, 15.982], [-3.712, -1.389, 15.987], [-4.602, 1.044, 17.446], [-3.032, 5.136, 17.504], [-4.627, -2.289, 18.916], [-6.741, -0.37, 19.132], [-2.442, -0.376, 18.89], [-7.269, 2.491, 19.056], [-4.56, 3.36, 19.353], [-1.812, 2.38, 19.301], [-4.538, 0.663, 20.823], [-3.029, 5.589, 20.828], [-5.819, 3.803, 22.125], [-3.061, 2.856, 22.126], [-6.495, -1.561, 22.397], [-7.027, 1.256, 22.561], [-1.432, 0.532, 22.8], [-3.595, -1.413, 22.647], [-4.5, 1.196, 24.281], [-3.014, 4.936, 24.254]]}}], "run_times": ["structure search with the learned potential PET-MAD (167 atoms): 818 s on 16 vCPUs (AMD EPYC).", "r²SCAN relaxation in our DFT code (167 atoms): 141 s on 16 vCPUs (Intel Xeon).", "r²SCAN single point in our DFT code (167 atoms): 347 s on 16 vCPUs (AMD EPYC)."]}